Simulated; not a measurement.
{"formula": "Na2Se", "space_group": "Fm-3m", "property": "the gap and the moments in HISS, a hybrid with two range separations", "method": {"name": "a middle-range hybrid, starting from the crystal as relaxed in r²SCAN+rVV10", "program": "dft", "run_in": "HISS", "in_general": "HISS has exact exchange only at middle range (Lucero et al., 2012). Spin–orbit coupling and zero-point motion are left out. Allowing for those, in our tests it usually beat HSE06 in main-group semiconductors above 1.5 eV (tetrahedral ones mostly within 0.3), copper and silver halides, and wide-gap ionic crystals, though there it stays too narrow. Narrower gaps were too wide, and transition-metal oxides' by up to 3 eV. The DFT code gives the levels and the moments, and our own scripts find the band edges among them.", "caveats": ["The authors of HISS fitted its three parameters partly to the band gaps of a small set of solids, and this crystal may have been among them."]}, "notes": ["The DFT code calculated the crystal as relaxed in r²SCAN+rVV10, with no atom moved, in HISS, which has exact exchange only at middle range, on PBE: at most 36%, where two electrons are 0.8 Å apart, and none where they meet or are far apart."], "structure": {"cell": {"a": 6.751}, "sites": [["Na", "8c", 0.25, 0.25, 0.25], ["Se", "4a", 0, 0, 0]], "relaxed_in": "r²SCAN+rVV10", "starting_structure": "a measured one from the Crystallography Open Database"}, "values": {"band_gap_by_HISS_in_eV": 3.45, "excess_of_the_least_direct_gap_over_the_band_gap_by_HISS_in_eV": 0}, "notes_on_the_results": {"notes": ["Band gap (HISS): 3.45 eV, direct, at Γ. r²SCAN+rVV10's own gap is 2.63 eV, and direct."]}, "run_times": {"this_calculation": ["HISS single point with band energies (3 atoms, 5×5×5 k-mesh, bands at 2 k-points): 5 s on 16 vCPUs (AMD EPYC)."]}}